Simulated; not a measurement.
{"formula": "Li3TcH6", "space_group": "Pnnm", "property": "orbital make-up of the electronic states", "method": {"name": "r²SCAN, with Löwdin's projections of the states", "program": "our DFT code", "known_error": "In our tests on 61 crystals, our DFT code and VASP agreed within 0.05 eV on a centre and 1 point on a share nine times in ten, but another choice of orbitals often changes a share by 10 to 60% of itself, and typically moves a centre by 0.1 eV, or by 0.3 for an early metal's d and 0.7 for a metal's p."}, "notes": ["Our DFT code projects the states on free atoms' orbitals, made orthogonal by Löwdin's method, and our own script averages over energy, so counts and shares are approximate.", "A shell's centre is the mean energy of the middle 80% of its filled states, over all its element's atoms, and its marks are the means around their 10% and 90% points. Its count includes its share of the bonds, so a formally empty shell has one too.", "Energies are from the Fermi level, and states are counted down to −12 eV. A shell may have gaps between its marks, so its centre is a mean and needn't be a level. Weight in a distant band can pull a mark far out, and the centre too.", "Densities of states are of both spins, and are converged to about 5%, except beside narrow peaks and in dips. Those at the Fermi level are averaged over about 0.1 eV, so beside a steep edge they take in its tail.", "The rest of the states lies in shells that aren't named, such as most elements' outer s, or in no orbital, as between the atoms. Most metals' empty p shells aren't projected on, so their neighbours' counts and shares take in part of that weight."], "caution": "The crystal's structure or ground state is in some doubt; see the notes after the results.", "values": {"filled_shells": {"Tc 4d": {"electrons_per_atom": 6.5, "centre_eV": -2.65, "lower_mark_eV": -5.9, "upper_mark_eV": -0.6}, "H 1s": {"electrons_per_atom": 1.3, "centre_eV": -5.08, "lower_mark_eV": -7.4, "upper_mark_eV": -2.4}}, "states_at_the_fermi_level_per_eV_per_atom": 0.11, "mean_states_per_eV_per_atom_in_ranges_from_the_fermi_level": {"−1.5 to 0 eV": 0.2, "−0.3 to 0 eV": 0.14, "0 to 0.3 eV": 0.04, "0 to 1.5 eV": 0.04}, "shares_at_the_fermi_level_percent": {"Tc 4d": 93, "H 1s": 5, "the rest": 3}, "states_at_the_fermi_level_per_eV_per_atom_of_its_element": {"Tc 4d": 0.99, "H 1s": 0.008}}, "structure": {"cell": {"a": 5.358, "b": 8.652, "c": 3.122}, "sites": [["Li", "2a", 0, 0, 0], ["Li", "4g", 0.3478, 0.2367, 0], ["Tc", "2c", 0, 0.5, 0], ["H", "4g", 0.0254, 0.2958, 0], ["H", "4g", 0.3073, 0.5765, 0], ["H", "4g", 0.356, 0.9337, 0]], "relaxed_in": "r²SCAN", "starting_structure": "a calculated one from the Alexandria database"}, "ground_state": {"method": "r²SCAN", "program": "our DFT code", "energy_above_hull_meV_per_atom": 39, "magnetic_order": "none"}, "notes_on_the_results": {"notes": ["Within 1.5 eV of the Fermi level the density of states, per eV and atom and averaged over about 0.1 eV, is highest (0.45) at −1.05 eV. It stays above half of that from −1.23 to −0.88 eV. Within 1.5 eV of the Fermi level it is lowest (0.029) at +0.30 eV.", "The remaining notes are on the crystal's structure and ground state.", "The ground state's bands, in r²SCAN, touch or overlap only slightly, and that functional can close a real gap."]}, "run_times": {"this_property": ["Our DFT code, r²SCAN single point with density of states (20 atoms, 308 k-points, 2,016-point k-mesh for the density of states): 13 s on 16 vCPUs (AMD EPYC)."]}}